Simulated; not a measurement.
{"formula": "CuFeRh4S8", "space_group": "F-43m", "property": "magnetocrystalline anisotropy and orbital moments", "method": {"name": "r²SCAN with spin–orbit coupling, in the projected form, by second variation", "program": "dft", "known_error": "On insulators with first-row d³ or high-spin d⁵ ions in our tests, it missed the measured anisotropy by up to 0.35 meV per magnetic atom. On eight of those in the DFT code, second variation missed by up to 0.13 meV, which was half of that crystal's measured value, and gave the wrong sign for one with a tiny anisotropy. r²SCAN has no unique form for spins that can tilt. On 60 random magnets with small cells, in the DFT code but with older PAW data and coarser k-meshes, the spin–orbit part in its multicollinear form, which we trust less, differed from the projected form's by a median of 21%, and had the other sign for 6. In the projected form, second variation came within 10% of self-consistent runs for 56 of the 58 of those that had both."}, "notes": ["In the calculated order, spins are opposed in half of the Fe–Fe pairs at 6.97 Å and in all at 9.85 Å. The real crystal's pattern can be another.", "The anisotropy is for 0 K, and includes the dipolar energy. We haven't tested the orbital moments against measurements.", "An element's sites are numbered as they come in the structure.", "The remaining notes are on the crystal's structure and ground state.", "r²SCAN's large moments can open a gap in a chalcogenide or pnictide of Fe, Co or Ni that is really a metal, as FeSe is, though a real gap may also be over twice as wide.", "r²SCAN can choose the wrong magnetic order, or give one to a crystal that really has none."], "structure": {"cell": {"a": 9.854}, "sites": [["Cu", "4a", 0, 0, 0], ["Fe", "4c", 0.25, 0.25, 0.25], ["Rh", "16e", 0.6265, 0.6265, 0.6265], ["S", "16e", 0.3837, 0.3837, 0.3837], ["S", "16e", 0.8648, 0.8648, 0.8648]], "relaxed_in": "r²SCAN", "starting_structure": "a calculated one from the Materials Project"}, "values": {"anisotropy_constant_MJ_per_m3": -0.05, "anisotropy_energy_meV_per_magnetic_atom": -0.075, "easy_plane_at_right_angles_to": "[1 −1 1]", "direction_is_clear_of_the_known_error": false, "orbital_moments_μB": {"spins along [1 −1 1]": {"Fe": 0.064, "Rh": 0.003, "S1": 0.003}, "spins along [110]": {"Fe": 0.064, "Rh": 0.001, "S1": 0.004}}}, "ground_state": {"method": "r²SCAN", "program": "dft", "energy_above_hull_meV_per_atom": 0, "magnetic_order": "antiferromagnetic"}, "notes_on_the_results": {"notes": ["Spin–orbit coupling is added to the collinear state by second variation. In r²SCAN the spin moments within atomic spheres are Fe ±3.38; S1 ±0.05; S2 ±0.06 and ±0.02 μB. Without spin–orbit coupling, and on a rough k-mesh, the gap is about 0.6 eV.", "The spins come out lying in the plane at right angles to [1 −1 1]. Along [1 −1 1] they cost 0.075 meV per magnetic atom more, so K = −0.050 MJ/m³. In our tests on insulators semilocal functionals have missed by as much as this K, so which direction is easiest is in some doubt. The order has less symmetry than the crystal, and this is for the domain whose spins are reversed by the shortest step along [101] and kept by that along [011].", "In meV per magnetic atom, the energy along [110] less that along [1 −1 1] is made of −0.056 from spin–orbit coupling in second variation and −0.019 from the dipolar fields between the atoms (without a sample's shape). Half the change in each element's spin–orbit energy is Cu +0.002, Fe +0.003, Rh −0.061, S −0.004. That splits what two elements cause together equally between them, and would add up to the first part if second order were exact.", "Orbital moments are means over a site's atoms, projected on orthogonalised (Löwdin) atomic orbitals, in second variation, and positive where parallel to the atom's spin.", "The dipolar part is summed over the spin density of the run without spin–orbit coupling. It leaves out each atom's field on itself, taking an atom to be all the points that lie nearest to it.", "In its projected form, r²SCAN sees the spin density only along the direction that is being tested, so a tilt of the spins away from that direction has no exchange field.", "The finest k-mesh has 256 points, with a smearing of 0.05 eV. The directions are compared by their free energies at that smearing. The PAW data and the cutoff, of 561 eV, are the defaults of the DFT code."]}, "run_times": {"this_property": ["r²SCAN single point (28 atoms, 32 k-points, spin-polarised): 16 s on 8 vCPUs (Intel Xeon).", "NumPy and SciPy, dipolar sum over the spin density: 13 s on 8 vCPUs (Intel Xeon).", "r²SCAN single point with force-theorem magnetic anisotropy, continued from the converged state, 2 runs (28 atoms, 32 k-points, spin-polarised): 58 s and 2.8 min (256-point k-mesh for the non-self-consistent bands) on 8 vCPUs (Intel Xeon).", "Together these used 34 vCPU-minutes."]}}